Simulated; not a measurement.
{"title": "Selective deposition: the packing of a layer of IiPr [1,3-diisopropylimidazol-2-ylidene] on methylated amorphous SiO₂ (a model of SiOCH), with 2.8 Si–CH₃ and 1.4 OH per nm²", "series": [{"series": "Selective deposition: a layer of IiPr [1,3-diisopropylimidazol-2-ylidene] on each surface", "what_changes": "the surface"}, {"series": "Selective deposition: a layer of each inhibitor on methylated amorphous SiO₂ (a model of SiOCH), with 2.8 Si–CH₃ and 1.4 OH per nm²", "what_changes": "the inhibitor"}], "layer": "a layer of C₉H₁₇N₂ from IiPr, in place of some of the face's H", "equation": "IiPr + H* → C₉H₁₇N₂*", "notation": "A star marks what is bound to the surface.", "method": {"slab": "The slab was cut from a glass that the learned potential PET-MAD-S 1.6 quenched from the melt, and that r²SCAN+rVV10 relaxed to zero stress. Its lower part is held, and the cut bonds there are capped with H or OH. That potential chose which silanols to condense, and CH₃ then took the place of four of the six OH that were left. One OH lies in the open, and the other is sheltered, on a Si that also bears a CH₃. r²SCAN+rVV10 relaxed that, and found none of a learned potential's annealed forms lower. For this record DFT relaxed all but the 34 held atoms of the slab's 109 (Si₂₉C₄H₂₀O₅₆), in a periodic cell of 12.05 by 12.04 Å at 91° (1.45 nm²) that is 30 Å high.", "dft": "Plane-wave PAW DFT, with a cutoff of 540 eV (around which the plane waves fade out), the Γ point alone, Gaussian smearing of 0.01 eV and a dipole correction. Each gas is one molecule in a box, at the same cutoff. Structures were converged on r²SCAN+rVV10's own forces, nearly always to 0.04 eV/Å, and to 0.1 unless a doubt says otherwise, by our optimiser, in which a learned potential only chooses the next point. Each energy is then a single point with a search for lower electronic states, magnetic ones included. The values in HSE06-D3(BJ), optB88-vdW, rev-vdW-DF2 and ωB97M-V are such single points on r²SCAN+rVV10's structures, and not those methods' own minima or saddles.", "form": "Its form is the product of a first reaction on the clean face: protonation of its carbene by the face's O–H.", "search": "Molecules were added one at a time, from 175 starts in all, which the potential PET-MAD (PET-MAD-S 1.6, learned from r²SCAN without spin), with D3(BJ) added, relaxed and ranked. In that search each took the lowest site that was left, and the earlier ones kept theirs, though DFT may have preferred other sites at each coverage. The best were also annealed from 450 K with a second learned potential. At each listed coverage DFT took a few steps from the best few of each search, and relaxed the lowest. A lower packing may exist."}, "known_errors": ["This method's transition states missed our check against measurements: r²SCAN+rVV10 put 18 of 19, mostly of small molecules on silicon and metals, lower against the gas than experiments do, and was off by 0.38 eV on average (76% of their mean size, or 3.7 decades in a rate at 250 °C), and rev-vdW-DF2 by 0.30 eV (59%). A second check judged r²SCAN+rVV10's mean errors by pass marks that we fixed beforehand. Its measurements are mostly of small molecules, and its desorptions mostly of weakly bound ones, near 200 K. The 55 free-energy barriers to desorption from metals were 22% off, mostly too high, which passes, but is no better than guessing one value for all (rev-vdW-DF2 was 30% off, mostly too low, and misses). Without Au and Ag r²SCAN+rVV10's error is 32%, which would miss. The 31 on bare oxides and graphite were 18% off, which passes (rev-vdW-DF2 was 29% off, and misses). The 20 prefactors of desorption were 1.5 decades off, mostly too high, which only just passes, but is no better than guessing one value for all. The 16 free-energy barriers to a first reaction on metals were 26% off, mostly too low, which misses (rev-vdW-DF2 was 26% off, mostly too low, and misses). The 14 free-energy barriers to a layer's decomposition on metals were 51% off, mostly too high, which misses, and is no better than guessing one value for all (rev-vdW-DF2 was 50% off, and misses). The worst was four times too high, in a perfect layer that left its fragments no free site, and 3 more layers gave no value. The 10 chances that a precursor reacts at a collision were 4.2 decades off, too high in 8, which misses, and is no better than guessing one value for all (rev-vdW-DF2 was 4.0 decades off, too high in 8, and misses). About half of those references are our estimates from the dose that saturates a face, whereas the calculation is for its best site. The 12 chances that H₂ or CH₄ reacts at a collision with a metal were 1.6 decades off, too high in 12, which passes (rev-vdW-DF2 was 1.0 decades off, too high in 10, and passes). The 43 full layers' densities were 27% off, which misses. On metals the outcome was right for 42 of 43 molecules that react on heating, and 18 of 27 that leave whole, which misses. Another 5 of its slowest cases hadn't ended. No rate was checked for a precursor of Mo, Ru or Hf, on a native oxide, or for any precursor on a layer.", "Of 30 random early layers that were searched again, twice as hard and from another seed, 28 (nine on conductors) were compared in r²SCAN+rVV10, as the other two had since been given another form. The full layer's count changed in 10 (36%), by one molecule in seven and by two in three, so its density is rough. At the same coverage the mean energy of adding moved by 0.05 eV on average (4% of its mean size), either way. The first molecule's moved by over 0.1 eV in five, and by 0.69 eV (32%) at most.", "This is one patch of 1.5 nm² of one glass, whose sites differ from each other and from other patches'. It has strained small rings, and hollows about 5 Å deep. Its methyls are all on top, where a real low-k film also has them inside, and often pores.", "Every molecule takes one form, that of the first on the clean face, and counts only if it lies about as close to the face as that. Later reactions, such as further bonds to the face or cross-links, are left out, as are the barriers to adding each molecule. The cell holds a whole number of molecules, so the density comes in steps of 0.69 per nm². A real layer has disorder and gaps that so small a cell can't show.", "Energies are electronic ones, extrapolated to no smearing, with no zero-point, thermal or entropy terms and no spin–orbit coupling. They hold for this slab and coverage, and the slab's size wasn't varied for this case.", "These are calculated steps on ideal slabs, and no forecast of whether or where a film grows, even where the methods agree. A rule that we built on such steps called 22 of 50 published cases of selective deposition rightly (44%), where always saying “no selectivity” gets 25.", "The SiOCH slab may not be in its lowest form. "], "doubts": ["Some of these results are doubtful; see the notes after them."], "coverages": {"about": "An energy of adding is the equation's, for each molecule that was added since the row before, and is negative where that is favourable. Heights are those of each molecule's top atom above the clean face's four highest heavy atoms. The hidden share and the widest opening (a circle's diameter) are of the molecules' van der Waals spheres, seen from straight above. The spacing is the mean distance to the nearest molecule's foot. Charges are Bader's, for each molecule's largest fragment. All but the energies are r²SCAN+rVV10's.", "in_order": [{"molecules": 0, "per_nm2": 0.0, "protons_on_the_face": {"O–H": 2}, "dipole_e_Å": -0.13, "levels_from_the_vacuum_eV": {"highest_filled": -7.73, "lowest_empty": -1.43}}, {"molecules": 1, "per_nm2": 0.7, "is": "the full layer", "energy_of_adding_eV": {"r²SCAN+rVV10": -1.56, "rev-vdW-DF2": -1.56, "optB88-vdW": -1.92, "HSE06-D3(BJ)": -1.64, "ωB97M-V": -1.56}, "bonds_to_the_face": "none", "heights_Å": [3.5], "spacing_Å": 12.0, "hidden_share": 0.36, "widest_opening_Å": 7.6, "charge_e": 0.88, "protons_on_the_face": {"O–H": 1}, "dipole_e_Å": 0.46, "levels_from_the_vacuum_eV": {"highest_filled": -5.28, "lowest_empty": -0.88}}, {"molecules": 2, "per_nm2": 1.4, "is": "one more than the full layer", "bonds_to_the_face": "none", "heights_Å": [3.8, 4.7], "spacing_Å": 7.1, "hidden_share": 0.7, "widest_opening_Å": 4.7, "charge_e": 0.85, "dipole_e_Å": 2.03, "levels_from_the_vacuum_eV": {"highest_filled": -4.39, "lowest_empty": -0.43}}]}, "full_layer": {"criterion": "By our own criterion the layer is full once further molecules would each gain over 0.5 eV less than the first, on average. That is the least limit that we use.", "molecules": 1, "per_nm2": 0.7, "count_by_each_method_among_the_listed_coverages": {"r²SCAN+rVV10": 1, "rev-vdW-DF2": 1, "optB88-vdW": 1, "HSE06-D3(BJ)": 1, "ωB97M-V": 1}}, "values": [{"quantity": "the energy of adding the first molecule", "eV": {"r²SCAN+rVV10": -1.56, "rev-vdW-DF2": -1.56, "optB88-vdW": -1.92, "HSE06-D3(BJ)": -1.64, "ωB97M-V": -1.56}, "agreement": "The slab's 5 methods with dispersion agree on the sign, and span 0.36 eV, or 23% of r²SCAN+rVV10's value."}], "structure": {"about": "The full layer as r²SCAN+rVV10 relaxed it, in Å, without the hydrogens on carbon. The vacuum lies along +z.", "cell_in_the_plane": [[12.05, 0.0], [-0.18, 12.04]], "molecules": ["C 16.07 3.19 14.54; C 15.02 3.22 15.64; C 15.27 4.36 16.62; N 15.00 1.93 16.37; C 13.94 1.12 16.46; N 14.29 0.08 17.22; C 13.34 -1.00 17.59; C 14.08 -2.22 18.08; C 12.35 -0.46 18.62; C 15.59 0.23 17.63; C 16.04 1.40 17.10"]}, "notes_on_the_results": {"doubts": ["The layer that we call full hides 36% of the face, not counting the face's own groups, and has an opening 7.6 Å wide. One more molecule can be added, and only our criterion on its energy stops the layer there."]}, "run_times": ["search for a layer's packing with the learned potential PET-MAD and D3(BJ), 3 runs (137 to 193 atoms): 3 to 764 s each on 32 vCPUs (AMD EPYC).", "r²SCAN+rVV10 relaxation, with the learned potential PET-MAD choosing the steps, 2 runs (109 atoms): 17 to 81 s each on 16 vCPUs (AMD EPYC, Intel Xeon).", "r²SCAN+rVV10 single point, with a search for lower electronic states, 4 runs (109 to 163 atoms): 45 to 173 s each on 16 vCPUs (AMD EPYC, Intel Xeon).", "anneals by molecular dynamics, and relaxations with a learned potential, and not DFT, 2 runs (136 to 163 atoms): 184 to 223 s each on one shared H100.", "r²SCAN+rVV10 start of a relaxation, with the learned potential PET-MAD choosing the steps, 10 runs (136 to 163 atoms): 36 to 109 s each on 16 vCPUs (AMD EPYC, Intel Xeon).", "r²SCAN+rVV10 relaxation of a molecule in the DFT code, with the learned potential PET-MAD choosing the steps (27 atoms): 130 s on 8 vCPUs (Intel Xeon).", "r²SCAN+rVV10 single point of a molecule in the DFT code, with a search for lower electronic states (27 atoms): 140 s on 8 vCPUs (Intel Xeon).", "rev-vdW-DF2 single point, with a search for lower electronic states, 4 runs (109 to 163 atoms): 33 to 183 s each on 16 vCPUs (AMD EPYC, Intel Xeon).", "optB88-vdW single point, with a search for lower electronic states, 4 runs (109 to 163 atoms): 44 to 126 s each on 16 vCPUs (AMD EPYC, Intel Xeon).", "HSE06-D3(BJ) single point, with a search for lower electronic states (109 atoms): 12 s on one H200.", "ωB97M-V single point, with a search for lower electronic states (109 atoms): 24 s on one H200.", "HSE06-D3(BJ) single point, with a search for lower electronic states, 3 runs (109 to 163 atoms): 187 to 482 s each on 16 vCPUs (AMD EPYC, Intel Xeon).", "ωB97M-V single point, with a search for lower electronic states, 3 runs (109 to 163 atoms): 433 to 1,790 s each on 16 vCPUs (AMD EPYC, Intel Xeon).", "rev-vdW-DF2 single point of a molecule in the DFT code, with a search for lower electronic states (27 atoms): 81 s on 8 vCPUs (Intel Xeon).", "optB88-vdW single point of a molecule in the DFT code, with a search for lower electronic states (27 atoms): 83 s on 8 vCPUs (Intel Xeon).", "HSE06-D3(BJ) single point of a molecule in the DFT code, with a search for lower electronic states (27 atoms): 42 s on 16 vCPUs (AMD EPYC).", "ωB97M-V single point of a molecule in the DFT code, with a search for lower electronic states (27 atoms): 147 s on 16 vCPUs (Intel Xeon)."]}